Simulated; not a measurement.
{"formula": "Rb2Mg(TeO3)2", "space_group": "R-3m", "property": "Bader charges", "method": {"name": "r²SCAN, with Bader's analysis of the density", "program": "our DFT code", "known_error": "In our tests on over 100 crystals, our DFT code's and VASP's mean charges of an element differed by 0.01 e in the median, and by about 0.3 e at most, in perchlorates, where our DFT code's match a calculation with all the electrons."}, "notes": ["A Bader charge is not an oxidation state: in a salt it's usually smaller, and in an alloy it also counts how the atoms share the space.", "Our own script averages the atoms' charges, and gives any maximum of the density on a bond between two like atoms of a non-metal or metalloid to those atoms.", "The values leave out spin–orbit coupling.", "The remaining notes are on the crystal's structure and ground state.", "The gap in r²SCAN is typically 20 to 30% too narrow, by our tests."], "structure": {"cell": {"a": 5.843, "c": 19.674}, "sites": [["Rb", "6c", 0, 0, 0.1856], ["Mg", "3a", 0, 0, 0], ["Te", "6c", 0, 0, 0.3606], ["O", "18h", 0.1661, 0.8339, 0.5981]], "relaxed_in": "r²SCAN", "starting_structure": "a calculated one, made by putting other elements into a structure from the Materials Project or the Crystallography Open Database and relaxing it with the learned potential PET-OMat"}, "values": {"mean_charges_e": {"Rb": 0.87, "Mg": 1.77, "Te": 2.19, "O": -1.32}, "mean_basin_volumes_Å3": {"Rb": 24.6, "Mg": 5.0, "Te": 18.1, "O": 17.2}}, "ground_state": {"method": "r²SCAN", "program": "our DFT code", "energy_above_hull_meV_per_atom": 24, "magnetic_order": "none"}, "run_times": {"this_property": ["Our DFT code, r²SCAN single point with Bader charges (11 atoms, 200 k-points): 15 s on 4 vCPUs (Intel Xeon)."]}}